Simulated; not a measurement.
{"formula": "Sr2Pt4Ge3Bi", "space_group": "P-4m2", "property": "relaxed structure and formation energy", "method": {"name": "r²SCAN", "program": "dft", "known_error": "On alloys and other crystals with few anions or none in our tests, it missed measured formation enthalpies by 0.05 eV per atom and volumes by 1.5% on average. Its competing phases and elements may have used any of our builds. Put on one zero, their energies agreed within 0.13 meV per atom in nine of ten, but about one magnetic run in fifty ended in another state."}, "notes": ["A learned potential took the relaxation's first steps, and DFT finished it. No distortion of lower symmetry was looked for, except any that an order of spins or orbitals brings, so the crystal may be unstable against one.", "The values with spin–orbit coupling rest on a further run, with no atom moved. All the others leave it out. In our tests on four compounds of Pb, formation energies lay 0.12 eV per atom below measured enthalpies on average without the coupling, and 0.03 below with it.", "The hull is built from a list of measured and predicted phases of these elements, in the same method. Most of those were relaxed by a learned potential and then loosely by DFT, which in a few left the potential's cell as it was.", "In our tests the cohesive energies of 22 transition metals missed by 0.4 eV per atom on average, and a compound carries its elements' errors in proportion.", "Without spin–orbit coupling, which lowers free atoms of Tl, Pb, Bi and Po, the cohesive energy is too high.", "The states at the Fermi level are averaged over about 0.1 eV.", "A label such as Pt1 counts that element's sites, in the structure's order.", "The formation energy is relative to fcc Sr (ferromagnetic in r²SCAN, unlike the real metal; the moments lower that metal by about 8 meV per Sr atom), fcc Pt, diamond Ge and rhombohedral Bi.", "Our list of phases has no other structure of this formula, so none was compared."], "structure": {"cell": {"a": 4.543, "c": 10.243}, "sites": [["Sr", "2g", 0, 0.5, 0.2407], ["Pt", "1a", 0, 0, 0], ["Pt", "1b", 0.5, 0.5, 0], ["Pt", "2g", 0, 0.5, 0.6466], ["Ge", "1c", 0.5, 0.5, 0.5], ["Ge", "2g", 0, 0.5, 0.8867], ["Bi", "1d", 0, 0, 0.5]], "relaxed_in": "r²SCAN", "before_relaxation": {"source": "a calculated one from the Alexandria database", "space_group": "P-4m2", "cell": {"a": 4.555, "c": 10.464}, "sites": [["Sr", "2g", 0, 0.5, 0.2389], ["Pt", "1a", 0, 0, 0], ["Pt", "1b", 0.5, 0.5, 0], ["Pt", "2g", 0, 0.5, 0.6491], ["Ge", "1c", 0.5, 0.5, 0.5], ["Ge", "2g", 0, 0.5, 0.8859], ["Bi", "1d", 0, 0, 0.5]]}}, "values": {"formation_energy_eV_per_atom": -0.75, "energy_above_hull_meV_per_atom": 57, "cohesive_energy_eV_per_atom": 4.77, "band_gap_eV": 0.0, "states_at_fermi_level_per_eV_per_atom": 0.45, "unenhanced_sommerfeld_coefficient_mJ_per_K2_per_mol_of_atoms": 1.05, "density_g_per_cm3": 10.86, "volume_Å3_per_atom": 21.14, "magnetic_order": "none", "formation_energy_with_spin_orbit_eV_per_atom": -0.709, "band_gap_with_spin_orbit_eV": 0.0, "states_at_fermi_level_with_spin_orbit_per_eV_per_atom": 0.43, "dimensions_of_bonding": 3, "is_polar": false, "nearest_neighbours_Å": {"Pt–Ge": 2.46, "Pt–Bi": 2.72, "Sr–Pt": 3.35}, "neighbours": {"Sr": "8 Pt (4 at 3.35 and 4 at 3.41 Å), 7 Ge (4 at 3.47, 2 at 3.49 and 1 at 3.63 Å) and 2 Bi at 3.49 Å", "Pt1 and Pt2": "4 Ge at 2.55 Å, 4 Pt at 3.21 Å and 4 Sr at 3.35 Å", "Pt3": "3 Ge (1 at 2.46 and 2 at 2.72 Å), 2 Bi at 2.72 Å and 4 Sr at 3.41 Å", "Ge1": "4 Pt at 2.72 Å, 4 Bi at 3.21 Å and 4 Sr at 3.49 Å [distorted cuboctahedron]", "Ge2": "5 Pt (1 at 2.46 and 4 at 2.55 Å) and 5 Sr (4 at 3.47 and 1 at 3.63 Å)", "Bi": "4 Pt at 2.72 Å, 4 Ge at 3.21 Å and 4 Sr at 3.49 Å [distorted cuboctahedron]"}, "shortest_distances_of_other_pairs_Å": {"Ge–Ge": 3.96}, "lowest_mixture_of_other_formulas": [{"formula": "SrPt2Ge2", "space_group": "P2_1/c", "share_of_atoms": 0.714, "formation_energy_eV_per_atom": -0.858, "structure_is_by_analogy": true}, {"formula": "SrPtBi", "space_group": "Pnma", "share_of_atoms": 0.129, "formation_energy_eV_per_atom": -0.87, "structure_is_from": "Alexandria"}, {"formula": "PtBi2", "space_group": "Pbca", "share_of_atoms": 0.086, "formation_energy_eV_per_atom": -0.276, "structure_is_from": "the Materials Project"}, {"formula": "SrPt3Ge", "space_group": "Cmcm", "share_of_atoms": 0.071, "formation_energy_eV_per_atom": -0.825, "structure_is_by_analogy": true}], "energy_above_that_mixture_meV_per_atom": 57}, "notes_on_the_results": {"notes": ["No lower state came from starting with parallel or opposed spins."]}, "run_times": {"relaxation_and_ground_state": ["The learned potential PET-MAD, first guess at the structure, which DFT may not use (10 atoms): 11 s on 4 vCPUs (AMD EPYC).", "r²SCAN single point, 11 runs: from 12 s (10 atoms, 144 k-points, light settings) to 36 s (20 atoms, 72 k-points, spin-polarised, light settings) on 4 vCPUs (AMD EPYC), summing to 4.6 min.", "r²SCAN single point (20 atoms, 72 k-points, spin-polarised, light settings): 21 s on 16 vCPUs (AMD EPYC).", "r²SCAN relaxation (10 atoms, 192 k-points, 4 steps): 11 s on 16 vCPUs (AMD EPYC).", "r²SCAN single point with band energies (10 atoms, 216 k-points, bands at 121 k-points): 21 s on 16 vCPUs (AMD EPYC).", "r²SCAN single point with density of states (10 atoms, 147 k-points, 1,176-point k-mesh for the density of states): 16 s on 16 vCPUs (AMD EPYC).", "r²SCAN+SOC single point with density of states (10 atoms, 147 k-points, 1,176-point k-mesh for the density of states): 55 s on 16 vCPUs (AMD EPYC).", "Together these used 52 vCPU-minutes."]}}